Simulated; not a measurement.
{"formula": "Sr5Mg4", "space_group": "C2/m", "property": "electric field gradients and quadrupole couplings", "method": {"name": "r²SCAN", "program": "dft", "known_error": "In our tests on 74 crystals, 83 quadrupole couplings of various elements lay typically 10% from the measured ones, and within 25% four times in five, though small ones can be far off."}, "notes": ["The gradients are for atoms at rest. Vzz is the tensor's principal value of largest size. A coupling is the size of eQVzz/h, for the isotope's tabulated quadrupole moment Q (Stone, IAEA, INDC(NDS)-0833, 2021). A site's number counts its element's sites in the structure's order."], "caution": "Some of these results are doubtful; see the notes after them.", "structure": {"cell": {"a": 12.527, "b": 5.409, "c": 11.989, "beta": 111.93}, "sites": [["Sr", "2a", 0, 0, 0], ["Sr", "4i", 0.1028, 0, 0.3929], ["Sr", "4i", 0.2527, 0, 0.8223], ["Mg", "4i", 0.3923, 0, 0.3874], ["Mg", "4i", 0.4378, 0, 0.1574]], "relaxed_in": "r²SCAN", "starting_structure": "a calculated one from the Alexandria database"}, "values": {"sites": {"Sr1": {"Vzz_1e21_V_per_m2": 6.02, "asymmetry": 0.12, "isotope": "87Sr", "quadrupole_coupling_size_MHz": 44.4, "highest_NQR_line_MHz": 7.39}, "Sr2": {"Vzz_1e21_V_per_m2": -0.9, "asymmetry": 0.64, "isotope": "87Sr", "quadrupole_coupling_size_MHz": 6.63, "highest_NQR_line_MHz": 1.07}, "Sr3": {"Vzz_1e21_V_per_m2": -0.66, "asymmetry": 0.44, "isotope": "87Sr", "quadrupole_coupling_size_MHz": 4.9, "highest_NQR_line_MHz": 0.804}, "Mg1": {"Vzz_1e21_V_per_m2": -0.41, "asymmetry": 0.13, "Vzz_axis": "at 22° to its shortest bond (to Mg)", "isotope": "25Mg", "quadrupole_coupling_size_MHz": 1.98, "highest_NQR_line_MHz": 0.593}, "Mg2": {"Vzz_1e21_V_per_m2": -0.47, "asymmetry": 0.49, "Vzz_axis": "towards a neighbouring Mg", "isotope": "25Mg", "quadrupole_coupling_size_MHz": 2.27, "highest_NQR_line_MHz": 0.653}}}, "ground_state": {"method": "r²SCAN", "program": "dft", "energy_above_hull_meV_per_atom": 89, "magnetic_order": "none"}, "notes_on_the_results": {"notes": ["At Mg1, a coarser mesh of k-points changes the gradient by 8%.", "At Sr1, Sr2 and Sr3, a coarser mesh of k-points may change the gradient by up to a quarter, or by 0.04 × 10²¹ V/m² where it is small."]}, "run_times": {"this_property": ["r²SCAN single point with electric field gradients, 2 runs (9 atoms): 18 s (576 k-points) and 27 s (1,152 k-points) on 16 vCPUs (AMD EPYC)."]}}